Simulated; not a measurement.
{"series": "Guests in Pt, on the host's site", "what_changes": "the guest", "about": "These values are gathered from the members' own records, and the series may have further members that aren't given here. A pair of members is compared in the methods that have both. The methods disagree on it if two put it in opposite orders, each by more than any stated margin, and it's otherwise too close to tell if one is within that margin. Signs are counted likewise. A percentage is null where the mean size is within the margin. Agreement between methods doesn't show that they're right.", "quantities": [{"quantity": "the solution energy from the guest's element, with the replaced atom going to its own pure element, in eV", "methods_and_checks": ["The other methods are single points. These solution energies haven't been checked against measurements."], "members": [{"member": "Li"}, {"member": "Be"}, {"member": "Na"}, {"member": "Al"}, {"member": "Si"}, {"member": "K"}, {"member": "Ca"}, {"member": "Sc"}, {"member": "Ti"}, {"member": "Fe"}, {"member": "Co"}, {"member": "Ni"}, {"member": "Cu"}, {"member": "Ga"}, {"member": "Y"}, {"member": "Mo"}, {"member": "Ru"}, {"member": "Rh"}, {"member": "Ag"}, {"member": "Cd"}, {"member": "Sb"}, {"member": "La"}, {"member": "Hf"}, {"member": "Ta"}, {"member": "W"}, {"member": "Os"}, {"member": "Ir"}, {"member": "Bi"}]}, {"quantity": "the migration barrier of the guest and a vacancy as a pair, along the easiest direction, in eV", "methods_and_checks": ["The other methods are single points. In metals, solutes' activation energies by vacancies were on average 6% off the measured ones, and their differences 74%. That misses our mark for the differences."], "members": [{"member": "Li"}, {"member": "Be"}, {"member": "Na"}, {"member": "Al"}, {"member": "Si"}, {"member": "K"}, {"member": "Ca"}, {"member": "Sc"}, {"member": "Ti"}, {"member": "Fe"}, {"member": "Co"}, {"member": "Ni"}, {"member": "Cu"}, {"member": "Ga"}, {"member": "Y"}, {"member": "Mo"}, {"member": "Ru"}, {"member": "Rh"}, {"member": "Ag"}, {"member": "Cd"}, {"member": "Sb"}, {"member": "La"}, {"member": "Hf"}, {"member": "Ta"}, {"member": "W"}, {"member": "Os"}, {"member": "Ir"}, {"member": "Pt (the host's own)"}, {"member": "Bi"}]}, {"quantity": "the activation energy with equilibrium vacancies, in eV", "methods_and_checks": ["The other methods are single points. In metals, solutes' activation energies by vacancies were on average 6% off the measured ones, and their differences 74%. That misses our mark for the differences."], "members": [{"member": "Li"}, {"member": "Be"}, {"member": "Na"}, {"member": "Al"}, {"member": "Si"}, {"member": "K"}, {"member": "Ca"}, {"member": "Sc"}, {"member": "Ti"}, {"member": "Fe"}, {"member": "Co"}, {"member": "Ni"}, {"member": "Cu"}, {"member": "Ga"}, {"member": "Y"}, {"member": "Mo"}, {"member": "Ru"}, {"member": "Rh"}, {"member": "Ag"}, {"member": "Cd"}, {"member": "Sb"}, {"member": "La"}, {"member": "Hf"}, {"member": "Ta"}, {"member": "W"}, {"member": "Os"}, {"member": "Ir"}, {"member": "Pt (the host's own)"}, {"member": "Bi"}]}, {"quantity": "the binding energy of the lowest pair of the guest and a vacancy, positive where they attract, in eV", "methods_and_checks": ["The other methods are single points. In metals, solutes' activation energies by vacancies were on average 6% off the measured ones, and their differences 74%. That misses our mark for the differences."], "members": [{"member": "Li"}, {"member": "Be"}, {"member": "Na"}, {"member": "Al"}, {"member": "Si"}, {"member": "K"}, {"member": "Ca"}, {"member": "Sc"}, {"member": "Ti"}, {"member": "Fe"}, {"member": "Co"}, {"member": "Ni"}, {"member": "Cu"}, {"member": "Ga"}, {"member": "Y"}, {"member": "Mo"}, {"member": "Ru"}, {"member": "Rh"}, {"member": "Ag"}, {"member": "Cd"}, {"member": "Sb"}, {"member": "La"}, {"member": "Hf"}, {"member": "Ta"}, {"member": "W"}, {"member": "Os"}, {"member": "Ir"}, {"member": "Bi"}]}]}